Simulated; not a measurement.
{"step": "CN* → C* + N*", "covered_by": "CH*, 8 in the cell, or 7.8 a nm²", "face": "Ir(111)", "about": "Part of a network of reactions for the thermal atomic layer deposition of Ir on itself. The slab was cut from the crystal at rev-vdW-DF2's lattice (a = 3.859 Å), and is 11.1 Å thick, with its lowest 67% of atoms held. In rev-vdW-DF2's tests of this slab with Cl, CO and an adatom, a finer k-mesh than the energies' moved an energy of adsorption by up to 0.02 eV (1.0%), a wider cell (where the site was the same) by 0.05 eV (2.3%), and more held layers by 0.06 eV (2.9%), where the percentages are of those energies' mean size.", "method": "Plane-wave PAW DFT in our DFT code. rev-vdW-DF2 made the structures and vibrations, from starts that learned potentials proposed, and r²SCAN+rVV10, optB88-vdW and RPBE are single points on those structures. optB88-vdW is close kin to rev-vdW-DF2, so their agreement shows little. RPBE has no dispersion, so it binds large fragments too weakly, to the slab and to each other. A star marks what is adsorbed. Energies are electronic, with no zero-point energy unless they say so. PET-MAD ran with D3 dispersion. The slab is Ir96, with its lowest 64 atoms held, in a cell of 1.03 nm² by 27.5 Å, with a dipole correction. Its k-mesh is 2×2 shifted for structures and 3×3 shifted for energies, which are extrapolated from a Gaussian smearing of 0.2 eV. Each energy had a search for lower electronic states. rev-vdW-DF2's also tested for a magnet, and the other methods have spin only where it found one. In a bond or a structure the slab's atoms are marked (s) and the layer's (l), and z is from the slab's highest atom under the layer alone. Atoms count as bonded within 1.22 times the sum of their covalent radii plus 0.1 Å, and hollows of different stacking aren't told apart. Wavenumbers are with the slab held still, so by the reduced mass the stretch of a bond to one of its atoms is too low, by up to about half where that atom is much the lighter. The layer is held still too, so the stretch of a heavy atom's bond to one of its light atoms can be several times too low. The layer's copies are spectators, and whatever the equation names is added to them. Every structure has that same count, which stay whole on the slab but are arranged anew, and its energy is taken against the layer alone, as its own search arranged it, which needn't be the lowest way. What is added can squeeze the spectators into the rest of a small cell, which can cost more than on a wide face at this coverage. Only a metal atom that is added, bare or in a complex, may bond to spectators, and not if one of its ligands is their like. Any other bond to one counts as another species, and so as another step. Whether such a layer would form, or last at a process's temperature, isn't tested here. Each reactant and product is at its lowest found, in a cell of its own with the whole layer.", "the_layer_alone_in_rev-vdW-DF2": {"copies_by_their_bonds": {"C to 3 Ir": 8}}, "search": "The learned potential PET-MAD began 18 scans and 40 guesses with the bonds half made, tried tops in 112 further arrangements of the spectators, and refined the lowest. DFT tried 3 of its lowest paths, and a lower one may exist. Moves between sites, of the spectators too, are taken to be faster than the step.", "known_errors": ["Against 15 barriers of small molecules on Ru, Rh, Ir and NiAl, derived from measurements (three are those of functionals that match molecular beams, one of them RPBE), the mean absolute error was 0.41 eV (46% of the mean size) in rev-vdW-DF2, 0.50 (55%) in r²SCAN+rVV10, 0.35 (39%) in optB88-vdW and 0.16 (18%) in RPBE. On average rev-vdW-DF2 put the 7 from the gas 0.56 eV (77%) too low, the 5 splittings on the surface 0.29 eV (31%) too low and the 3 recombinations 0.28 eV (22%) too high. In rev-vdW-DF2, 29 differences between them of over 0.2 eV (0.87 on average) were 58% off, and 86% had the right sign. So rev-vdW-DF2 missed our pass mark (0.2 eV and 25%, with differences under 50% off and 85% right in sign). RPBE met it. Trends between faces are barely tested. No measured case had a halogen, a precursor or a large ligand, or was on Mo or a silicide.", "That check is of clean faces. Among spectators only two values were checked, water's binding among O on Ru and CO's barrier to burning among O on Rh (with 0.44 of a layer, against the measured 0.5), and the mean absolute error was 0.18 eV (20% of the mean size) in rev-vdW-DF2, 0.33 (37%) in r²SCAN+rVV10, 0.18 (21%) in optB88-vdW and 0.27 (30%) in RPBE. These are too few for a pass.", "A lower arrangement may exist. A fragment that is no step's reactant has seldom had such a start.", "Of 161 random states and tops on covered faces, a search twice as long from another seed found one lower by over 0.1 eV for 29 (18%), by 1.12 eV at most, and only a higher one for 25. It found one for 1 of the 2 that had none.", "In 14 random cases with no spin in the narrower cells, VASP's r²SCAN+rVV10 gave the saddles' heights over their two ends within 0.008 eV of this program's on average (1.0% of their mean size), and 0.04 eV at worst."], "outcome": "The top is a saddle that was converged on DFT's forces, with a negative curvature along its mode. DFT relaxations from its two sides gave the structures before and after it. Those could stop at 0.05 eV/Å, so either may be a shelf and no true minimum.", "top_above_the_reactants_eV": {"covered": {"rev-vdW-DF2": 3.01, "r²SCAN+rVV10": 3.16, "optB88-vdW": 3.23, "RPBE": 3.4, "range": "0.39 eV, 12% of their mean size (0.22 eV without RPBE)"}, "clean": {"rev-vdW-DF2": 1.51, "r²SCAN+rVV10": 1.57, "optB88-vdW": 1.66, "RPBE": 1.68}}, "top_above_the_products_eV": {"covered": {"rev-vdW-DF2": 1.85, "r²SCAN+rVV10": 2.06, "optB88-vdW": 1.85, "RPBE": 1.93, "range": "0.21 eV, 11% of their mean size (0.21 eV without RPBE)"}, "clean": {"rev-vdW-DF2": 2.03, "r²SCAN+rVV10": 2.18, "optB88-vdW": 2.03, "RPBE": 1.96}}, "reaction_energy_eV": {"covered": {"rev-vdW-DF2": 1.16, "r²SCAN+rVV10": 1.1, "optB88-vdW": 1.38, "RPBE": 1.47, "range": "0.37 eV, 29% of their mean size (0.28 eV without RPBE)", "signs": "agree"}, "clean": {"rev-vdW-DF2": -0.52, "r²SCAN+rVV10": -0.6, "optB88-vdW": -0.37, "RPBE": -0.28}}, "rise_of_the_top_from_the_clean_face_eV": {"rev-vdW-DF2": 1.4, "r²SCAN+rVV10": 1.58, "optB88-vdW": 1.41, "RPBE": 1.58, "range": "0.18 eV, 12% of their mean size (0.18 eV without RPBE)", "signs": "agree"}, "rates": {"about": "By transition-state theory, at kT/h over the highest in free energy of the top and the two sides, with no tunnelling, diffusion or count of equivalent paths. Where two fragments meet, a constant is per site, and is to be multiplied by both coverages. The adsorbate's atoms vibrate harmonically on a rigid slab, with imaginary modes and those under 50 cm⁻¹ raised to that, which understates the entropy of what is loosely bound. They leave out the layer's own vibrations and the entropy of its arrangements.", "°C": [200, 300, 400], "forward": {"rev-vdW-DF2_zero_point_change_to_the_top_eV": -0.07, "rev-vdW-DF2_prefactor_over_the_top_at_300_°C_per_s": "8.3e+11", "log10_rate_constant_per_s": {"rev-vdW-DF2": [-19.4, -13.9, -10.1], "r²SCAN+rVV10": [-21.0, -15.3, -11.2], "optB88-vdW": [-21.8, -15.9, -11.7], "RPBE": [-23.6, -17.4, -13.0], "range": [4.2, 3.5, 2.9], "range_without_RPBE": [2.4, 2.0, 1.6]}}, "backward": {"rev-vdW-DF2_zero_point_change_to_the_top_eV": -0.05, "rev-vdW-DF2_prefactor_over_the_top_at_300_°C_per_s": "1.4e+13", "log10_rate_constant_per_s": {"rev-vdW-DF2": [-6.1, -2.7, -0.3], "r²SCAN+rVV10": [-8.3, -4.5, -1.9], "optB88-vdW": [-6.1, -2.7, -0.3], "RPBE": [-6.9, -3.4, -0.9], "range": [2.2, 1.8, 1.6], "range_without_RPBE": [2.2, 1.8, 1.6]}}}, "in_rev-vdW-DF2": {"apart": {"CN*": "C to 1 Ir", "C*": "C to 3 Ir", "N*": "N to 3 Ir"}, "along_the_path": {"before": {"eV_against_the_top_on_the_structures_mesh": -2.71, "parting_C1–N2_Å": 1.17, "bonded": "C to 1 Ir"}, "top": {"eV_against_the_top_on_the_structures_mesh": 0.0, "parting_C1–N2_Å": 1.92, "bonded": "C to 3 Ir; N to 2 Ir"}, "after": {"eV_against_the_top_on_the_structures_mesh": -1.13, "parting_C1–N2_Å": 2.69, "bonded": "C to 3 Ir; N to 3 Ir"}}, "at_the_top": {"bonds_to_the_slab_Å": {"C1–Ir(s)": [1.92, 2.02, 2.1], "N2–Ir(s)": [1.96, 2.02]}, "bader_charge_e": -0.91, "bader_charges_e": {"C1": -0.33, "N2": -0.58}, "work_function_eV": {"the_layer_alone": 4.19, "with_it": 4.32}, "wavenumbers_cm-1": "534i 291 353 480 559 600", "to_the_nearest_spectators_Å": ["C1–C(l) 2.88", "N2–C(l) 3.27", "N2–C(l) 3.30"], "structure_Å": "C1 0.00 0.00 1.04; N2 1.90 0.09 1.29; Ir(s) -1.52 -1.00 -0.01; Ir(s) 1.17 -1.06 -0.21; Ir(s) -0.20 1.41 -0.24; Ir(s) 2.48 1.34 -0.11; C(l) -2.87 -0.13 1.19; C(l) 3.74 -2.61 1.18; C(l) 5.19 -0.08 1.17"}}, "run_times": ["a search for a fragment's layers with the learned potential PET-MAD (136 atoms): 1,180 s on 16 vCPUs (AMD EPYC).", "anneals by molecular dynamics, and relaxations with a learned potential, and not DFT (112 atoms): 98 s on one shared H100.", "relaxations with a learned potential, and not DFT (112 atoms): 1 s on one shared H100.", "rev-vdW-DF2 relaxation of a slab in our DFT code, 4 runs (112 atoms): 75 to 135 s each on 16 vCPUs (AMD EPYC).", "rev-vdW-DF2 single point on a slab in our DFT code, with a search for lower electronic states, 3 runs (112 to 114 atoms): 88 to 680 s each on 16 vCPUs (AMD EPYC, Intel Xeon).", "a search for a fragment's poses with the learned potential PET-MAD (98 atoms): 152 s on 16 vCPUs (AMD EPYC).", "a search for a step's saddles with the learned potential PET-MAD, 2 runs (98 to 114 atoms): 748 to 1,814 s each on 16 vCPUs (AMD EPYC).", "a search for a fragment's poses among spectators with the learned potential PET-MAD (114 atoms): 318 s on 16 vCPUs (AMD EPYC).", "rev-vdW-DF2 search for a saddle and its ends in our DFT code, with the learned potential PET-MAD choosing the steps (114 atoms): 1,517 s on 16 vCPUs (AMD EPYC).", "r²SCAN+rVV10 single point on a slab in our DFT code, with a search for lower electronic states, 2 runs (112 to 114 atoms): 234 to 284 s each on 16 vCPUs (AMD EPYC).", "optB88-vdW single point on a slab in our DFT code, with a search for lower electronic states, 2 runs (112 to 114 atoms): 85 to 180 s each on 16 vCPUs (AMD EPYC, Intel Xeon).", "RPBE single point on a slab in our DFT code, with a search for lower electronic states, 2 runs (112 to 114 atoms): 56 to 214 s each on 16 vCPUs (AMD EPYC, Intel Xeon).", "rev-vdW-DF2 force constants of an adsorbate by finite differences in our DFT code (114 atoms): 334 s on 16 vCPUs (AMD EPYC)."]}